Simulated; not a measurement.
{"formula": "Rb2NaUCl8", "space_group": "P2/m", "property": "band gap", "method": {"name": "HSE06, without phonons or spin–orbit coupling", "program": "dft", "known_error": "We have no test on such magnets, and in our tests on four magnetic dioxides of actinides HSE06 missed the measured gap by 0.3 eV on average."}, "notes": ["The least direct gap is taken within one spin.", "HSE06's band edges were sought on its k-mesh, at points where the ground state's bands lie at or near their edges, and where its own levels pointed to a narrower gap. So a place that symmetry doesn't fix is usually taken from those bands, and is only rough.", "Spin–orbit coupling, which is left out, splits a partly filled f shell, and may change this gap markedly.", "Coordinates of k are in the reciprocal axes of the conventional cell.", "The remaining notes are on the crystal's structure and ground state.", "The ground state's moments on uranium are the spins alone, without the orbital moments that spin–orbit coupling brings. The real moments on uranium, and their order, may be quite different, or they may vanish.", "r²SCAN+U can choose the wrong magnetic order, or give one to a crystal that really has none."], "caution": "The crystal's structure or ground state is in some doubt; see the notes after the results.", "values": {"band_gap_eV": 2.29, "gap_type": "indirect, but nearly direct", "valence_top_at": "zone-boundary point k = (0.5, 0.5, −0.5)", "conduction_bottom_at": "zone-boundary point k = (0, 0, 0.5)", "least_direct_gap_eV": 2.31, "least_direct_gap_at": "near k = (0.3, 0.04, 0.3)", "band_gap_with_spin_orbit_eV": null, "sizes_of_the_largest_moments_within_atomic_spheres_μB": {"U": 1.06}}, "structure": {"cell": {"a": 6.321, "b": 9.49, "c": 7.423, "beta": 93.13}, "sites": [["Rb", "2i", 0, 0.2308, 0], ["Na", "1g", 0.5, 0, 0.5], ["U", "1h", 0.5, 0.5, 0.5], ["Cl", "2m", 0.2446, 0, 0.2226], ["Cl", "2n", 0.2769, 0.5, 0.2023], ["Cl", "4o", 0.2686, 0.3091, 0.622]], "relaxed_in": "r²SCAN+U (U = 1 eV on uranium)", "starting_structure": "a calculated one from the Alexandria database"}, "ground_state": {"method": "r²SCAN+U", "program": "dft", "energy_above_hull_meV_per_atom": 92, "band_gap_eV": 1.18, "band_gap_with_spin_orbit_eV": 1.03, "magnetic_order": "ferromagnetic", "kind_of_order_is_decided_in_this_method": false}, "notes_on_the_results": {"notes": ["Both edges belong to the majority spin.", "HSE06 with spin–orbit coupling isn't set up here for magnets. The change that the coupling makes in r²SCAN+U would leave a gap of 2.15 eV, but what it does to this partly filled shell there needn't hold in HSE06.", "The remaining notes are on the crystal's structure and ground state.", "The magnetic order is undecided, since the lowest states are too close to rank with confidence."]}, "run_times": {"this_property": ["HSE06 single point with band energies, 2 runs (12 atoms, 20 k-points, bands at 8 k-points, spin-polarised): 4.7 to 9.9 min each on 16 vCPUs (Intel Xeon).", "PBEsol+U single point, 2 runs (12 atoms, 8 k-points, spin-polarised): 23 to 31 s each on 4 vCPUs (Intel Xeon).", "PBEsol+U search for the lowest filling of the orbitals (12 atoms, 8 k-points, spin-polarised, light settings): 3.4 min on 4 vCPUs (Intel Xeon).", "Together these used 4.2 vCPU-hours."]}}